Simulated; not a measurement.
{"formula": "ErMn4Al8", "space_group": "I4/mmm", "property": "orbital make-up of the electronic states", "method": {"name": "r²SCAN, with Löwdin's projections of the states", "program": "our DFT code", "known_error": "In our tests on 61 crystals, our DFT code and VASP agreed within 0.05 eV on a centre and 1 point on a share nine times in ten, but another choice of orbitals often changes a share by 10 to 60% of itself, and typically moves a centre by 0.1 eV, or by 0.3 for an early metal's d and 0.7 for a metal's p."}, "notes": ["Our DFT code projects the states on free atoms' orbitals, made orthogonal by Löwdin's method, and our own script averages over energy, so counts and shares are approximate.", "A shell's centre is the mean energy of the middle 80% of its filled states, over all its element's atoms, and its marks are the means around their 10% and 90% points. Its count includes its share of the bonds, so a formally empty shell has one too.", "Energies are from the Fermi level, and states are counted down to −12 eV, or −17 for Er 5d and Al 3p. A shell may have gaps between its marks, so its centre is a mean and needn't be a level. Weight in a distant band can pull a mark far out, and the centre too.", "Densities of states are of both spins, and are converged to about 5%, except beside narrow peaks and in dips. Those at the Fermi level are averaged over about 0.1 eV, so beside a steep edge they take in its tail.", "The rest of the states lies in shells that aren't named, such as most elements' outer s, or in no orbital, as between the atoms. Most metals' empty p shells aren't projected on, so their neighbours' counts and shares take in part of that weight.", "The d shell of Er is wide enough to take in part of the neighbours' states, so its weight in the filled states and at the Fermi level can be too high.", "The remaining notes are on the crystal's structure and ground state.", "Er is calculated as trivalent, with its 4f electrons held in the core, so their moment and levels are left out. Its PAW file is pslibrary's, regenerated with an added f projector that was set by agreement with VASP.", "A non-collinear magnetic order, of which none was calculated, may be lower.", "r²SCAN can give a metal moments that are too large, or that the real one lacks, and can choose the wrong order."], "caution": "The crystal's structure or ground state is in some doubt; see the notes after the results.", "structure": {"cell": {"a": 8.864, "c": 5.077}, "sites": [["Er", "2a", 0, 0, 0], ["Mn", "8f", 0.25, 0.25, 0.25], ["Al", "8i", 0.3414, 0, 0], ["Al", "8j", 0.2795, 0.5, 0]], "relaxed_in": "r²SCAN", "starting_structure": "a calculated one from the Materials Project"}, "values": {"filled_shells": {"Er 5d": {"electrons_per_atom": 2.4, "centre_eV": -2.53, "lower_mark_eV": -6.1, "upper_mark_eV": -0.6}, "Mn 3d": {"electrons_per_atom": 5.9, "centre_eV": -2.38, "lower_mark_eV": -4.1, "upper_mark_eV": -0.6}, "Al 3p": {"electrons_per_atom": 2.3, "centre_eV": -3.66, "lower_mark_eV": -7.7, "upper_mark_eV": -0.9}}, "states_at_the_fermi_level_per_eV_per_atom": 0.28, "mean_states_per_eV_per_atom_in_ranges_from_the_fermi_level": {"−1.5 to 0 eV": 0.61, "−0.3 to 0 eV": 0.42, "0 to 0.3 eV": 0.27, "0 to 1.5 eV": 0.56}, "shares_at_the_fermi_level_percent": {"Mn 3d": 53, "Al 3p": 25, "Er 5d": 7, "the rest": 14}, "states_at_the_fermi_level_per_eV_per_atom_of_its_element": {"Er 5d": 0.27, "Mn 3d": 0.49, "Al 3p": 0.12}}, "ground_state": {"method": "r²SCAN", "program": "our DFT code", "energy_above_hull_meV_per_atom": 0, "magnetic_order_without_4f_moments": "antiferromagnetic"}, "notes_on_the_results": {"notes": ["Within 1.5 eV of the Fermi level the density of states, per eV and atom and averaged over about 0.1 eV, is highest (0.79) at −1.30 eV. Within 1.5 eV of the Fermi level it is lowest (0.26) at +0.10 eV.", "The remaining notes are on the crystal's structure and ground state.", "Against the structure on which the magnetic orders were first compared, the lowest one's relaxation strains the crystal by up to 2.4% and shifts atoms by up to 0.04 Å."]}, "run_times": {"this_property": ["Our DFT code, r²SCAN single point with density of states (26 atoms, 112 k-points, 832-point k-mesh for the density of states, spin-polarised): 52 s on 16 vCPUs (AMD EPYC)."]}}